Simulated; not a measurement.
{"material": "amorphous Fe₄₄Co₃₇Nb₁₂Si₇", "nominal_atomic_percent": {"Co": 37.0, "Fe": 44.0, "Nb": 12.0, "Si": 7.0}, "how_its_cells_were_made": "The learned potential PET-OMat-S 1.0 cooled 4 melts of about 100 atoms (starting temperature 1800 to 2100 K) at 58 to 70 K/ps, with its pressure corrected to DFT's, to 45% of their starting temperature, and then to 300 K in a few ps. VASP, in r²SCAN at one k-point, with collinear spin from a ferromagnetic start, then relaxed each glass's atoms and volume at 0 K. So fast a quench leaves more disorder than a real glass has, and the composition may really crystallise or unmix.", "cell": "Number 3 of 4. One cell's values scatter about the glass's.", "atoms_in_the_cell": {"Co": 36, "Fe": 43, "Nb": 12, "Si": 7}, "structure": {"method": "A learned potential's quench, relaxed in r²SCAN by VASP.", "cubic_cell_side_angstrom": 10.642, "positions_angstrom": {"Co": [[4.64, 5.44, 8.02], [4.24, 7.33, 6.52], [1.24, 1.33, 1.49], [6.04, 0.71, 6.65], [1.08, 9.98, 5.59], [8.13, 2.05, 6.69], [5.51, 2.81, 2.47], [5.37, 0.57, 2.72], [4.19, 5.02, 5.72], [5.75, 3.42, 6.79], [1.42, 1.83, 5.69], [6.19, 9.77, 1.08], [4.5, 8.4, 0.16], [6.37, 8.71, 6.42], [0.89, 6.16, 10.43], [8.06, 10.43, 7.74], [9.72, 6.89, 3.76], [0.55, 4.81, 8.09], [1.11, 5.56, 3.2], [0.41, 7.57, 1.81], [1.87, 4.4, 5.34], [10.41, 3.55, 6.2], [9.13, 1.43, 9.09], [9.0, 5.83, 7.02], [4.31, 9.54, 7.29], [4.66, 3.46, 9.21], [6.92, 7.76, 10.29], [2.83, 0.44, 3.69], [10.31, 3.24, 2.38], [3.43, 10.53, 1.16], [8.4, 3.53, 10.51], [3.25, 8.81, 4.96], [6.1, 10.1, 9.11], [3.97, 3.97, 0.83], [9.68, 7.85, 10.31], [10.1, 0.75, 6.55]], "Fe": [[4.17, 8.94, 2.76], [5.15, 10.22, 4.8], [4.35, 1.3, 8.09], [8.03, 7.4, 5.26], [6.76, 8.89, 3.56], [1.52, 2.92, 3.64], [5.08, 5.92, 10.37], [9.75, 4.7, 4.21], [5.97, 4.46, 4.37], [3.54, 4.55, 3.31], [7.88, 4.16, 5.71], [10.32, 9.71, 8.37], [5.54, 5.16, 2.11], [10.24, 9.86, 1.3], [3.66, 10.01, 9.46], [3.09, 7.2, 9.2], [7.21, 1.41, 0.67], [9.22, 2.3, 4.55], [2.38, 5.99, 7.21], [1.88, 0.33, 8.02], [1.12, 8.01, 4.22], [5.27, 7.06, 4.27], [0.38, 6.25, 5.79], [3.33, 2.14, 2.15], [4.94, 1.41, 0.19], [9.99, 8.52, 6.21], [2.62, 4.85, 9.64], [7.48, 5.71, 0.67], [7.55, 6.04, 3.26], [9.83, 5.49, 1.56], [0.28, 7.18, 8.29], [5.85, 7.42, 1.82], [0.49, 2.26, 8.06], [9.7, 9.16, 3.68], [8.03, 0.22, 2.61], [9.25, 5.7, 9.55], [6.74, 2.02, 4.56], [6.9, 5.02, 8.74], [8.32, 10.05, 10.33], [2.02, 8.55, 7.27], [1.73, 9.42, 2.39], [1.78, 4.14, 1.43], [9.5, 1.48, 1.06]], "Nb": [[1.51, 8.85, 10.33], [7.88, 3.48, 2.47], [0.16, 3.44, 10.31], [2.97, 6.72, 1.61], [0.1, 0.67, 3.61], [8.06, 10.4, 5.25], [8.11, 7.93, 8.15], [8.38, 8.1, 1.73], [2.66, 2.0, 10.08], [4.14, 2.42, 4.84], [6.75, 2.05, 8.84], [2.88, 3.29, 7.36]], "Si": [[6.19, 3.66, 0.28], [0.41, 0.65, 10.03], [5.36, 7.77, 8.57], [9.0, 3.66, 8.17], [3.17, 0.35, 6.03], [2.81, 6.5, 4.64], [6.38, 6.08, 6.47]]}}, "density": {"method": "The volume that VASP's r²SCAN gave after the learned potential's quench.", "known_error": "Against 31 measured amorphous metals it was 3% high on average, and its root-mean-square error in a change was 9%.", "g_per_cm3": 8.04}}